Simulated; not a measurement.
{"title": "Selective deposition: a molecule's loss from a full layer of BuSH [butanethiol] on aminated monoclinic HfO₂(001), with 3.8 bridging NH₂ and 3.8 bridging OH per nm², by heat", "notation": "A star marks what is bound to the surface. Where an atom or a bond is called the face's, it may be the layer's.", "scope": "Only a few sorts of loss were searched, and “the by-product” is whatever leaves the layer. The molecule's going back as it came isn't among them. A step that takes a proton of the face's was tried only for a molecule with one nearby. No other isomer of what leaves was searched.", "series": [{"series": "Selective deposition: a molecule's loss from a layer of BuSH [butanethiol] on each surface, by heat", "what_changes": "the surface"}, {"series": "Selective deposition: a molecule's loss from a layer of each inhibitor on aminated monoclinic HfO₂(001), with 3.8 bridging NH₂ and 3.8 bridging OH per nm², by heat", "what_changes": "the inhibitor"}], "method": {"slab": "The slab was cut from the bulk crystal, with 4 trilayers, of which the lowest is held. NH₃ was split on it, at places that were sought with the learned potential PET-MAD and ranked in r²SCAN+rVV10. Its back has the same ending, which is held too. It carries a layer of C₄H₉S from BuSH, held by S–Hf bonds, in place of some of the face's NH₂ (BuSH + NH₂* → C₄H₉S* + NH₃), with 4 in the cell, or 3.8 per nm². Learned potentials proposed that packing, and it's full by our own criterion. For each sort of loss up to three molecules were tried, from the half that the potential finds better held (or the nearest pairs, for a disulfide), and the easiest is given. A weaker one may go sooner, and the last ones later. For this record DFT relaxed all but the 40 held atoms of the slab's 172 (Hf₃₂C₁₆H₅₂N₄S₄O₆₄), in a periodic cell of 10.18 by 10.37 Å at 90° (1.06 nm²) that is 32.5 Å high.", "dft": "Plane-wave PAW DFT, with a cutoff of 540 eV (around which the plane waves fade out), the Γ point alone, Gaussian smearing of 0.01 eV and a dipole correction. Each gas is one molecule in a box, at the same cutoff. Structures were converged on r²SCAN+rVV10's own forces, to 0.03 eV/Å unless a doubt says otherwise, by our optimiser, in which a learned potential only chooses the next point. Each energy is then a single point with a search for lower electronic states, magnetic ones included. The values in HSE06-D3(BJ), optB88-vdW, rev-vdW-DF2 and ωB97M-V are such single points on r²SCAN+rVV10's structures, and not those methods' own minima or saddles.", "search_for_reactions": "The sorts of reaction were chosen by rule, from the molecule's groups and the face's sites. Each was searched with the potential PET-MAD (PET-MAD-S 1.6, learned from r²SCAN without spin), with D3(BJ) added, from many conformers at a few sites of each kind, by climbing from half-made bonds and by driving them. DFT followed the likeliest paths of the likeliest sorts, going by their tops and by how firmly their products are held. A product is its own path's, and a lower one may lie at another site. A saddle has a negative curvature in DFT, and was followed down on both sides. No barrier was searched for between the layer and a path's own start. A lower path, or another reaction altogether, may exist.", "warnings": "The optimiser's points go through the program's interface for dynamics, which can warn of a trajectory's energy whenever the search jumps to an unrelated structure. A real change of electronic state at a given structure shows against its single point, and is then listed as a doubt.", "states": "All of these are r²SCAN+rVV10's, unless a key names another method. An atom's number is its place in the cell, and a bonded neighbour is any atom within about 1.3 times the sum of the covalent radii, which at a saddle can be a mere contact. Energies count from the surface before the step, with any arriving gas far away. An imaginary wavenumber is from DFT's curvature along a direction that the optimiser's model gave, so its size is a lower limit. A slab's gap and edges are those of the whole thin slab at its k-points, surface states and underside included, so they aren't the material's own. Where a molecule has no bound empty level, its LUMO is a state of its box. The dipole is the whole cell's, and is positive where its positive end is on top. Lists of vibrations hold the other atoms still, and so can give a smaller imaginary one. Positions are those of the molecule and the atoms that hold it, with the vacuum along +z."}, "known_errors": ["This method's transition states missed our check against measurements: r²SCAN+rVV10 put 18 of 19, mostly of small molecules on silicon and metals, lower against the gas than experiments do, and was off by 0.38 eV on average (76% of their mean size, or 3.7 decades in a rate at 250 °C), and rev-vdW-DF2 by 0.30 eV (59%). A second check judged r²SCAN+rVV10's mean errors by pass marks that we fixed beforehand. Its measurements are mostly of small molecules, and its desorptions mostly of weakly bound ones, near 200 K. The 55 free-energy barriers to desorption from metals were 22% off, mostly too high, which passes, but is no better than guessing one value for all (rev-vdW-DF2 was 30% off, mostly too low, and misses). Without Au and Ag r²SCAN+rVV10's error is 32%, which would miss. The 31 on bare oxides and graphite were 18% off, which passes (rev-vdW-DF2 was 29% off, and misses). The 20 prefactors of desorption were 1.5 decades off, mostly too high, which only just passes, but is no better than guessing one value for all. The 16 free-energy barriers to a first reaction on metals were 26% off, mostly too low, which misses (rev-vdW-DF2 was 26% off, mostly too low, and misses). The 14 free-energy barriers to a layer's decomposition on metals were 51% off, mostly too high, which misses, and is no better than guessing one value for all (rev-vdW-DF2 was 50% off, and misses). The worst was four times too high, in a perfect layer that left its fragments no free site, and 3 more layers gave no value. The 10 chances that a precursor reacts at a collision were 4.2 decades off, too high in 8, which misses, and is no better than guessing one value for all (rev-vdW-DF2 was 4.0 decades off, too high in 8, and misses). About half of those references are our estimates from the dose that saturates a face, whereas the calculation is for its best site. The 12 chances that H₂ or CH₄ reacts at a collision with a metal were 1.6 decades off, too high in 12, which passes (rev-vdW-DF2 was 1.0 decades off, too high in 10, and passes). The 43 full layers' densities were 27% off, which misses. On metals the outcome was right for 42 of 43 molecules that react on heating, and 18 of 27 that leave whole, which misses. Another 5 of its slowest cases hadn't ended. No rate was checked for a precursor of Mo, Ru or Hf, on a native oxide, or for any precursor on a layer.", "Outside the rates, energies are electronic ones, extrapolated to no smearing, with no zero-point, thermal or entropy terms and no spin–orbit coupling. They hold for this slab and coverage, and the slab's size wasn't varied for this case.", "The layer is one small, perfect patch, and its neighbours' rearranging adds noise to every energy. A molecule beside a gap, a step or an earlier loss may go much sooner. One that has made further bonds to the face or to its neighbours, which this layer leaves out, may go much later.", "These are calculated steps on ideal slabs, and no forecast of whether or where a film grows, even where the methods agree. A rule that we built on such steps called 22 of 50 published cases of selective deposition rightly (44%), where always saying “no selectivity” gets 25.", "The nitrided HfO₂ slab isn't in its lowest form. The values here count from the slab as it was prepared, unless they say otherwise. We didn't test whether a state has taken a lower form."], "reactions": [{"sort": "leaving with a proton of the face's", "equation": "C₄H₉S* + H* → BuSH", "reacting_bonds": {"where_the_path's_search_began": "with the proton of an OH bonded to two Hf, for the second molecule that was tried", "bonds_to_form": ["H111–S163"], "bonds_to_break": ["O108–H111"], "bonds_free_to_break_or_stay": ["S163–Hf97", "S163–Hf104"]}, "outcome": "One saddle was found on the path. Another proposed path has a saddle 0.20 eV lower in r²SCAN+rVV10, but was passed over, as its product was poorer or its other stages higher or not found.", "values": [{"quantity": "energy of the highest saddle, from the surface before it", "eV": {"r²SCAN+rVV10": 1.1, "HSE06-D3(BJ)": 1.25, "optB88-vdW": 0.93, "rev-vdW-DF2": 0.97, "ωB97M-V": 1.28}, "agreement": "The slab's 5 methods with dispersion agree on the sign, and span 0.35 eV, or 32% of r²SCAN+rVV10's value."}, {"quantity": "reaction energy with all the products on the surface, from the surface before it", "eV": {"r²SCAN+rVV10": 0.59, "HSE06-D3(BJ)": 0.72, "optB88-vdW": 0.36, "rev-vdW-DF2": 0.45, "ωB97M-V": 0.6}, "agreement": "The slab's 5 methods with dispersion agree on the sign, and span 0.36 eV, or 61% of r²SCAN+rVV10's value."}, {"quantity": "reaction energy with the by-product in the gas, from the surface before it", "eV": {"r²SCAN+rVV10": 1.84, "HSE06-D3(BJ)": 2.06, "optB88-vdW": 1.7, "rev-vdW-DF2": 1.53, "ωB97M-V": 1.98}, "agreement": "The slab's 5 methods with dispersion agree on the sign, and span 0.53 eV, or 29% of r²SCAN+rVV10's value."}, {"quantity": "desorption energy of the by-product, which includes the surface's relaxation afterwards, with no barrier searched for", "eV": {"r²SCAN+rVV10": 1.25, "HSE06-D3(BJ)": 1.34, "optB88-vdW": 1.34, "rev-vdW-DF2": 1.09, "ωB97M-V": 1.38}, "agreement": "The slab's 5 methods with dispersion agree on the sign, and span 0.29 eV, or 23% of r²SCAN+rVV10's value."}], "states": [{"state": "the path's start", "is": "a minimum", "energy_eV": 0.0, "lengths_Å": {"H111–S163": 3.69, "O108–H111": 1.0, "S163–Hf97": 2.8, "S163–Hf104": 2.59}}, {"state": "the saddle", "is": "a saddle", "energy_eV": 1.1, "lengths_Å": {"H111–S163": 1.52, "O108–H111": 1.4, "S163–Hf97": 3.83, "S163–Hf104": 2.8}, "angles_deg": {"O108–H111–S163": 149, "Hf97–S163–H111": 95, "Hf104–S163–H111": 52}, "imaginary_wavenumber_per_cm": 774, "bonded_neighbours_Å": {"Hf97": "O114 1.95, O94 1.99, O105 2.10, O92 2.15, O81 2.18, O88 2.24", "Hf104": "O115 1.98, O96 2.00, O108 2.04, O92 2.05, O87 2.23, H111 2.22, S163 2.80", "O108": "Hf99 2.02, Hf104 2.04", "H111": "S163 1.52, Hf104 2.22", "S163": "H111 1.52, C162 1.83, Hf104 2.80"}, "bader_charges_e": {"Hf97": 2.69, "Hf104": 2.62, "O108": -1.27, "H111": 0.31, "S163": -0.42}, "gap_eV": {"r²SCAN+rVV10": 3.4, "HSE06-D3(BJ)": 4.28}, "dipole_e_Å": -0.42}, {"state": "the path's end", "is": "a minimum", "energy_eV": 0.59, "lengths_Å": {"H111–S163": 1.35, "O108–H111": 3.23, "S163–Hf97": 3.61, "S163–Hf104": 2.83}, "bonded_neighbours_Å": {"Hf97": "O114 1.96, O94 1.98, O105 2.10, O92 2.15, O81 2.16, O88 2.23", "Hf104": "O108 1.97, O96 2.00, O115 2.02, O92 2.06, O87 2.31, S163 2.83", "O108": "Hf104 1.97, Hf99 1.97", "H111": "S163 1.35", "S163": "H111 1.35, C162 1.82, Hf104 2.83"}, "bader_charges_e": {"Hf97": 2.69, "Hf104": 2.62, "O108": -1.29, "H111": -0.01, "S163": -0.04}, "gap_eV": {"r²SCAN+rVV10": 3.42, "HSE06-D3(BJ)": 4.3}, "dipole_e_Å": -0.23}, {"state": "the surface after the step", "is": "a minimum", "bonded_neighbours_Å": {"Hf97": "O114 1.96, O94 1.98, O105 2.09, O92 2.14, O81 2.17, O88 2.22", "Hf104": "O108 1.95, O115 1.96, O96 1.98, O92 2.06, O87 2.29", "O108": "Hf104 1.95, Hf99 1.99"}, "bader_charges_e": {"Hf97": 2.69, "Hf104": 2.62, "O108": -1.29}, "gap_eV": {"r²SCAN+rVV10": 3.4, "HSE06-D3(BJ)": 4.29}, "band_edges_from_the_vacuum_eV": {"r²SCAN+rVV10": {"highest_filled": -5.9, "lowest_empty": -2.49}, "HSE06-D3(BJ)": {"highest_filled": -6.42, "lowest_empty": -2.13}}, "dipole_e_Å": -0.45}, {"state": "the leaving gas", "is": "a molecule of C₄H₁₀S", "lengths_Å": {"H111–S163": 1.34}, "bonded_neighbours_Å": {"H111": "S163 1.34", "S163": "H111 1.34, C162 1.82"}, "bader_charges_e": {"H111": -0.06, "S163": 0.0}, "homo_lumo_gap_eV": {"r²SCAN+rVV10": 5.38, "HSE06-D3(BJ)": 5.78}}], "vibrations_at_its_top": {"method": "r²SCAN+rVV10, harmonic, with imaginary wavenumbers written as negative", "moving_atoms": "C4H10OS", "zero_point_energy_less_the_reactants_eV": -0.15, "wavenumbers_per_cm": [3105, 3090, 3085, 3060, 3030, 3017, 3012, 2991, 2990, 1500, 1487, 1485, 1473, 1446, 1393, 1378, 1362, 1333, 1315, 1297, 1224, 1214, 1160, 1113, 1066, 1061, 1024, 915, 901, 785, 738, 711, 644, 453, 405, 346, 328, 256, 232, 195, 164, 139, 126, 100, 77, 70, 55, -766]}, "positions_Å": {"the saddle": "O81 5.97 3.48 13.99; O87 7.87 6.45 14.60; O88 7.78 1.25 14.61; O92 8.26 3.91 15.02; O94 4.98 1.75 15.66; O96 10.11 6.97 15.68; Hf97 6.70 2.73 15.91; Hf99 11.81 2.79 16.01; Hf104 8.99 5.40 16.21; O105 5.72 4.39 16.75; O108 10.67 4.32 16.67; H111 10.03 4.42 17.91; O114 7.61 1.54 17.17; O115 7.49 6.33 17.11; C159 12.18 1.71 21.92; C160 11.16 1.52 20.80; C161 10.45 2.82 20.44; C162 9.52 2.64 19.25; S163 8.77 4.24 18.75; H164 12.93 2.44 21.63; H165 11.71 2.06 22.83; H166 12.69 0.77 22.15; H167 10.41 0.77 21.11; H168 11.65 1.12 19.91; H169 9.88 3.20 21.30; H170 11.20 3.59 20.20; H171 8.71 1.95 19.46; H172 10.08 2.24 18.40", "the surface after the step": "O81 5.94 3.49 13.99; O87 7.87 6.47 14.58; O88 7.78 1.24 14.62; O92 8.24 3.91 14.99; O94 4.99 1.74 15.65; O96 10.16 6.94 15.65; Hf97 6.69 2.72 15.88; Hf99 11.72 2.84 16.11; Hf104 9.09 5.36 16.17; O105 5.75 4.36 16.77; O108 10.43 4.14 16.89; O114 7.71 1.66 17.17; O115 7.59 6.20 17.13"}}, {"sort": "loss of an alkene", "equation": "C₄H₉S* → C₄H₈ + S* + H*", "reacting_bonds": {"where_the_path's_search_began": "with a hydrogen going to an OH bonded to two Hf, for the first molecule that was tried", "bonds_to_form": ["H156–O107"], "bonds_to_break": ["S149–C148", "C147–H156"]}, "outcome": "One saddle was found on the path.", "doubts": ["Some of these results are doubtful; see the notes after them."], "values": [{"quantity": "energy of the highest saddle, from the surface before it", "eV": {"r²SCAN+rVV10": 3.03, "HSE06-D3(BJ)": 3.14, "optB88-vdW": 2.88, "rev-vdW-DF2": 2.85, "ωB97M-V": 3.39}, "agreement": "The slab's 5 methods with dispersion agree on the sign, and span 0.54 eV, or 18% of r²SCAN+rVV10's value."}, {"quantity": "reaction energy with all the products on the surface, from the surface before it", "eV": {"r²SCAN+rVV10": 1.75, "HSE06-D3(BJ)": 1.73, "optB88-vdW": 1.68, "rev-vdW-DF2": 1.68, "ωB97M-V": 1.76}, "agreement": "The slab's 5 methods with dispersion agree on the sign, and span 0.08 eV, or 5% of r²SCAN+rVV10's value."}, {"quantity": "reaction energy with the by-product in the gas, from the surface before it", "eV": {"r²SCAN+rVV10": 2.2, "HSE06-D3(BJ)": 2.26, "optB88-vdW": 2.3, "rev-vdW-DF2": 2.1, "ωB97M-V": 2.31}, "agreement": "The slab's 5 methods with dispersion agree on the sign, and span 0.21 eV, or 10% of r²SCAN+rVV10's value."}, {"quantity": "desorption energy of the by-product, which includes the surface's relaxation afterwards, with no barrier searched for", "eV": {"r²SCAN+rVV10": 0.45, "HSE06-D3(BJ)": 0.53, "optB88-vdW": 0.62, "rev-vdW-DF2": 0.42, "ωB97M-V": 0.54}, "agreement": "The slab's 5 methods with dispersion agree on the sign, and span 0.20 eV, or 44% of r²SCAN+rVV10's value."}], "states": [{"state": "the saddle", "is": "a saddle", "energy_eV": 3.03, "lengths_Å": {"H156–O107": 1.26, "S149–C148": 2.41, "C147–H156": 1.42}, "angles_deg": {"C147–H156–O107": 177}, "imaginary_wavenumber_per_cm": 1370, "bonded_neighbours_Å": {"O107": "Hf100 2.13, Hf101 2.19", "C147": "H155 1.09, C148 1.38, C146 1.51", "C148": "H158 1.08, H157 1.08, C147 1.38", "S149": "Hf101 2.50, Hf98 2.59", "H156": "none"}, "bader_charges_e": {"O107": -1.29, "C147": -0.14, "C148": -0.02, "S149": -1.02, "H156": 0.44}, "gap_eV": {"r²SCAN+rVV10": 2.71, "HSE06-D3(BJ)": 3.5}, "dipole_e_Å": -0.41, "other_bonds_since_the_reactants": "H110–O116 formed, and O107–H110 parted"}, {"state": "the path's end", "is": "a minimum", "energy_eV": 1.75, "lengths_Å": {"H156–O107": 0.99, "S149–C148": 3.64, "C147–H156": 3.56}, "bonded_neighbours_Å": {"O107": "H156 0.99, Hf100 2.18, Hf101 2.23", "C147": "H155 1.09, C148 1.33, C146 1.49", "C148": "H158 1.08, H157 1.08, C147 1.33", "S149": "Hf101 2.50, Hf98 2.59", "H156": "O107 0.99"}, "bader_charges_e": {"O107": -1.33, "C147": -0.04, "C148": -0.05, "S149": -1.16, "H156": 0.6}, "gap_eV": {"r²SCAN+rVV10": 2.76, "HSE06-D3(BJ)": 3.58}, "dipole_e_Å": -0.69, "other_bonds_since_the_reactants": "H110–O116 formed, and O107–H110 parted"}, {"state": "the surface after the step", "is": "a minimum", "lengths_Å": {"H156–O107": 0.99}, "bonded_neighbours_Å": {"O107": "H156 0.99, Hf100 2.18, Hf101 2.23", "S149": "Hf101 2.50, Hf98 2.60", "H156": "O107 0.99"}, "bader_charges_e": {"O107": -1.33, "S149": -1.16, "H156": 0.59}, "gap_eV": {"r²SCAN+rVV10": 2.78, "HSE06-D3(BJ)": 3.61}, "band_edges_from_the_vacuum_eV": {"r²SCAN+rVV10": {"highest_filled": -5.66, "lowest_empty": -2.88}, "HSE06-D3(BJ)": {"highest_filled": -6.13, "lowest_empty": -2.52}}, "dipole_e_Å": -0.63, "other_bonds_since_the_reactants": "H110–O116 formed, and O107–H110 parted"}], "notes_on_the_results": {"doubts": ["The path's start lies 0.48 eV above the surface before the step. No path up to it was converged, so a higher saddle may lie there.", "By the path's start, O107–H110 parted too. The energies include that."]}}], "rates": {"about": "Rates are by transition-state theory, from each named method's energies on r²SCAN+rVV10's structures, with a value for each temperature. The spread is the range of the methods' logarithms. rev-vdW-DF2 and optB88-vdW are close kin, so their agreement shows little. Gases are ideal, with their translation, rigid rotation, symmetry number and spin. Calculated vibrations are r²SCAN+rVV10's harmonic ones, of the whole molecule and of the surface's light atoms that it engages. A small imaginary one counts as real, and any under 50 cm⁻¹ is raised to that. Estimated vibrations come from a rule of ours, which turns a gas's rigid motions into soft vibrations and is fitted to calculated ones, so their prefactors are only typical ones. On 919 calculated states, most of them outside that fit, it misses the free energy's thermal part by 12% on average (about 13-fold in a rate at 280 °C), and by far more with bulky ligands, so it's shifted to match a like calculated state where there is one. Every site is taken to cover 0.2 nm², to match the calculated one, to ignore its neighbours and to trap each molecule that strikes it while it's empty. Desorption follows from that by detailed balance. “At once” marks a constant over kT/h, about 10¹³ s⁻¹, where this theory fails and no spread is given. A reaction's rate is how fast an unreacted site is converted for good, if that were its only reaction. A layer's group that leaves as a molecule counts as lost only once it's in the gas. Tunnelling, other conformers and a weakly bound molecule's free gliding are left out, so the spread isn't the whole error. These are single steps on an ideal face, and not rates of growth.", "celsius": [150, 250, 350, 450], "reactions": [{"equation": "C₄H₉S* + H* → BuSH", "vibrations": "calculated", "over_its_transition_state": {"log10_prefactor_per_second_at_250_C": 13.7, "arrhenius_activation_energy_eV_at_250_C": {"r²SCAN+rVV10": 0.99, "rev-vdW-DF2": 0.85, "optB88-vdW": 0.81, "HSE06-D3(BJ)": 1.14, "ωB97M-V": 1.17}, "log10_rate_constant_per_second": {"r²SCAN+rVV10": [1.9, 4.2, 5.7, 6.8], "rev-vdW-DF2": [3.5, 5.4, 6.8, 7.7], "optB88-vdW": [4.0, 5.8, 7.1, 8.0], "HSE06-D3(BJ)": [0.1, 2.7, 4.5, 5.7], "ωB97M-V": [-0.2, 2.4, 4.2, 5.6], "spread": [4.2, 3.4, 2.9, 2.4]}}, "log10_reverse_rate_constant_per_second": {"r²SCAN+rVV10": [7.3, 8.3, 9.0, 9.5], "rev-vdW-DF2": [7.2, 8.2, 8.9, 9.4], "optB88-vdW": [6.7, 7.8, 8.6, 9.1], "HSE06-D3(BJ)": [7.1, 8.1, 8.8, 9.4], "ωB97M-V": [5.3, 6.7, 7.6, 8.3], "spread": [2.0, 1.6, 1.4, 1.2]}, "desorption_of_its_by_product": {"log10_prefactor_per_second_at_250_C": 17.9, "arrhenius_activation_energy_eV_at_250_C": {"r²SCAN+rVV10": 1.14, "rev-vdW-DF2": 0.97, "optB88-vdW": 1.23, "HSE06-D3(BJ)": 1.23, "ωB97M-V": 1.26}, "log10_rate_constant_per_second": {"r²SCAN+rVV10": [4.3, 6.9, 8.7, 9.9], "rev-vdW-DF2": [6.3, 8.5, 10.0, 11.1], "optB88-vdW": [3.3, 6.1, 8.0, 9.3], "HSE06-D3(BJ)": [3.3, 6.1, 8.0, 9.3], "ωB97M-V": [2.8, 5.7, 7.7, 9.0], "spread": [3.5, 2.8, 2.3, 2.1]}}, "log10_rate_per_site_per_second_if_it_were_the_only_reaction": {"r²SCAN+rVV10": [-1.1, 2.7, 5.2, 6.7], "rev-vdW-DF2": [2.5, 5.3, 6.7, 7.7], "optB88-vdW": [0.6, 4.1, 6.4, 7.8], "HSE06-D3(BJ)": [-3.7, 0.7, 3.5, 5.4], "ωB97M-V": [-2.7, 1.4, 4.0, 5.5], "spread": [6.2, 4.6, 3.2, 2.4]}}, {"equation": "C₄H₉S* → C₄H₈ + S* + H*", "vibrations": "estimated", "over_its_transition_state": {"log10_prefactor_per_second_at_250_C": 13.7, "log10_rate_constant_per_second": {"r²SCAN+rVV10": [-21.0, -14.4, -9.9, -6.6], "rev-vdW-DF2": [-18.9, -12.7, -8.4, -5.4], "optB88-vdW": [-19.3, -13.0, -8.7, -5.6], "HSE06-D3(BJ)": [-22.4, -15.5, -10.8, -7.4], "ωB97M-V": [-25.4, -17.9, -12.9, -9.2], "spread": [6.5, 5.2, 4.5, 3.8]}}, "log10_rate_per_site_per_second_if_it_were_the_only_reaction": {"r²SCAN+rVV10": [-21.0, -14.4, -9.9, -6.6], "rev-vdW-DF2": [-18.9, -12.7, -8.4, -5.4], "optB88-vdW": [-19.3, -13.0, -8.7, -5.6], "HSE06-D3(BJ)": [-22.4, -15.5, -10.8, -7.4], "ωB97M-V": [-25.4, -17.9, -12.9, -9.2], "spread": [6.5, 5.2, 4.5, 3.8]}}]}, "run_times": ["r²SCAN+rVV10 relaxation, with the learned potential PET-MAD choosing the steps, 3 runs (157 to 172 atoms): 96 to 283 s each on 16 vCPUs (AMD EPYC, Intel Xeon).", "r²SCAN+rVV10 single point, with a search for lower electronic states, 11 runs (157 to 172 atoms): 121 to 441 s each on 16 vCPUs (AMD EPYC, Intel Xeon).", "search for the step's paths with the learned potential PET-MAD and D3(BJ), 2 runs (172 atoms): 3,147 to 3,295 s each on 32 vCPUs (AMD EPYC).", "r²SCAN+rVV10 search for saddles and their ends in the DFT code, with the learned potential PET-MAD choosing the steps, 2 runs (172 atoms): 961 to 3,344 s each on 16 vCPUs (AMD EPYC, Intel Xeon).", "r²SCAN+rVV10 relaxation of a molecule in the DFT code, with the learned potential PET-MAD choosing the steps, 2 runs (12 to 15 atoms): 30 to 38 s each on 8 vCPUs (AMD EPYC, Intel Xeon).", "r²SCAN+rVV10 single point of a molecule in the DFT code, with a search for lower electronic states, 2 runs (12 to 15 atoms): 40 to 59 s each on 8 vCPUs (AMD EPYC).", "rev-vdW-DF2 single point of a molecule in the DFT code, with a search for lower electronic states, 2 runs (12 to 15 atoms): 25 to 48 s each on 8 vCPUs (AMD EPYC, Intel Xeon).", "optB88-vdW single point of a molecule in the DFT code, with a search for lower electronic states, 2 runs (12 to 15 atoms): 23 to 48 s each on 8 vCPUs (AMD EPYC, Intel Xeon).", "HSE06-D3(BJ) single point of a molecule in the DFT code, with a search for lower electronic states, 2 runs (12 to 15 atoms): 23 to 68 s each on 8 vCPUs (AMD EPYC).", "ωB97M-V single point of a molecule in the DFT code, with a search for lower electronic states, 2 runs (12 to 15 atoms): 126 to 177 s each on 8 vCPUs (AMD EPYC, Intel Xeon).", "rev-vdW-DF2 single point, with a search for lower electronic states (172 atoms): 236 s on 16 vCPUs (Intel Xeon).", "optB88-vdW single point, with a search for lower electronic states (172 atoms): 177 s on 16 vCPUs (Intel Xeon).", "HSE06-D3(BJ) single point, with a search for lower electronic states (172 atoms): 591 s on 16 vCPUs (Intel Xeon).", "ωB97M-V single point, with a search for lower electronic states (172 atoms): 4,206 s on 16 vCPUs (Intel Xeon).", "rev-vdW-DF2 single points on 3 structures in the DFT code, with a search for lower electronic states, 2 runs (172 atoms): 200 to 572 s each on 16 vCPUs (AMD EPYC, Intel Xeon).", "optB88-vdW single points on 3 structures in the DFT code, with a search for lower electronic states, 2 runs (172 atoms): 352 to 780 s each on 16 vCPUs (Intel Xeon).", "HSE06-D3(BJ) single points on 3 structures in the DFT code, with a search for lower electronic states, 2 runs (172 atoms): 4,856 to 5,359 s each on 16 vCPUs (Intel Xeon).", "ωB97M-V single points on 3 structures in the DFT code, with a search for lower electronic states, 2 runs (172 atoms): 5,096 to 9,709 s each on 16 vCPUs (AMD EPYC, Intel Xeon).", "r²SCAN+rVV10 force constants by finite differences in the DFT code, 7 runs (157 to 172 atoms): 209 to 2,254 s each on 16 vCPUs (AMD EPYC, Intel Xeon).", "r²SCAN+rVV10 force constants by finite differences in the DFT code (15 atoms): 1,281 s on 8 vCPUs (Intel Xeon)."]}